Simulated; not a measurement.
{"material": "amorphous B₆₄H₂₉N₇ at 2.025 g/cm³", "family": "covalent amorphous films", "design": {"base": "B", "second": "H", "second_percent": 29, "third": "N", "third_percent": 7, "fourth": null, "fourth_percent": 0, "packing": 91}, "nominal_atomic_percent": {"B": 64.0, "H": 29.0, "N": 7.0}, "method": "One cell of this glass, which learned potentials quenched from the melt and DFT then relaxed. One cell's values scatter about the glass's. Springs hindered gas molecules from forming while it was hot, and where there is Si they also hinder any O from bonding to C or H. The density is an input. So fast a quench leaves far more dangling bonds than a real film has, and the composition may really crystallise or unmix. VASP then calculated the cells in r²SCAN+rVV10 at one k-point, without spin. A learned potential proposes how the ions follow a strain or a field, and directions in which it slides are pinned. That can leave one cell's modulus a fifth too high. The moduli are Voigt's averages, an upper bound. Neighbours are counted within 0.4 Å of the sum of their covalent radii but not across four-membered rings, and their means are over the atoms other than hydrogen. The mean bond length averages each kind of bond's median, and leaves out bonds to hydrogen. The formation energy is from the elements' crystals and molecules, with no correction. The electrons' responses are plain r²SCAN's. The spectrum is of independent electrons on a finer mesh, with the empty bands raised by HSE06's shift. The index is at 633 nm, from ε∞ in a finite field, with that spectrum's dispersion.", "check_against_measurements": {"summary": "Against measurements on deposited films, at their measured densities, this method's mean error, and its root-mean-square error in a change, were: Young's modulus 15% high and 31% (9 cases, and 4 with no value); index 31% high and 76% (10 cases, and 7 with no value); dielectric constant κ 4% low and 23% (13 cases, and 1 with no value). Over amorphous materials of all sorts, they were 1% high and 2% for 50 bond lengths, and 1% high and 13% for 53 coordination numbers. The index did no better than predicting no change. No formation energy or thermal conductivity was compared.", "properties": {"Young's modulus": {"bar": "missed, with an error in a change of 31%, against a bar of 22% and 143% for predicting no change", "least_change_taken_as_resolved": "37%"}, "dielectric constant κ": {"bar": "missed, with an error in a change of 23%, against a bar of 15% and 40% for predicting no change", "least_change_taken_as_resolved": "27%"}, "mean bond length": {"bar": "missed, with an error in a change of 2.7% among films, against a bar of 2% and 22% for predicting no change", "least_change_taken_as_resolved": "4%"}, "mean coordination number": {"bar": "missed, with an error in a change of 13% (15% among films), against a bar of 10% and 69% for predicting no change", "least_change_taken_as_resolved": "17%"}}, "failed": {"refractive index": "an error in a change of 76%, against a bar of 3.5% and 18% for predicting no change"}}, "caution": "Some of these results are doubtful; see the notes after them.", "atoms_in_the_cell": {"B": 79, "H": 36, "N": 9}, "density_g_per_cm3": 2.025, "youngs_modulus_gpa": 206.275, "mean_coordination": 5.602, "mean_bond_length_angstrom": 1.743, "formation_energy_ev_per_atom": -0.054, "pressure_gpa": 6.431, "static_dielectric_constant": 7.972, "refractive_index": 2.841, "bulk_modulus_gpa": 138.166, "shear_modulus_gpa": 82.433, "electronic_dielectric_constant": 6.747, "hse06_gap_between_levels_at_gamma_ev": 1.646, "failures": [], "structure_from_the_learned_potential": {"cubic_cell_side_angstrom": 9.411, "positions_angstrom": {"B": [[6.96, 1.679, 0.24], [1.42, 0.033, 1.775], [7.287, 0.239, 7.032], [6.327, 8.228, 6.364], [6.799, 0.27, 8.702], [0.338, 7.773, 5.835], [1.514, 3.312, 4.092], [0.013, 1.068, 1.758], [4.996, 8.046, 1.571], [4.044, 1.236, 7.749], [4.062, 0.298, 3.676], [6.942, 1.741, 6.344], [1.764, 8.037, 0.803], [6.025, 3.392, 2.42], [6.785, 2.192, 3.537], [7.243, 4.826, 2.282], [8.546, 6.553, 5.776], [3.736, 8.11, 4.184], [8.386, 2.533, 4.139], [6.284, 4.318, 0.897], [5.158, 0.701, 8.913], [1.756, 1.126, 5.895], [6.597, 8.222, 4.424], [3.441, 1.802, 6.007], [6.502, 4.262, 5.383], [4.295, 0.022, 0.793], [4.222, 2.495, 8.879], [3.45, 8.035, 0.326], [1.014, 2.175, 8.29], [7.72, 8.344, 7.966], [5.677, 2.72, 0.539], [8.307, 0.758, 5.775], [1.052, 0.735, 7.441], [2.329, 9.11, 3.438], [7.823, 0.58, 1.18], [6.88, 6.855, 5.399], [4.447, 2.806, 7.148], [2.301, 2.905, 9.148], [2.856, 6.935, 1.673], [2.378, 1.154, 8.701], [8.704, 7.786, 4.38], [8.191, 4.019, 5.341], [5.086, 0.319, 2.257], [0.68, 2.276, 6.658], [7.316, 3.396, 6.716], [7.298, 3.291, 9.286], [5.838, 1.723, 4.923], [2.566, 7.211, 3.389], [9.195, 9.101, 6.975], [4.214, 7.032, 2.887], [8.028, 0.99, 2.986], [0.373, 1.857, 3.291], [2.394, 4.245, 1.824], [5.234, 8.386, 3.355], [3.197, 3.676, 6.399], [1.324, 0.725, 4.303], [5.785, 2.986, 6.196], [3.285, 7.678, 8.115], [1.692, 3.626, 7.473], [8.995, 7.335, 7.315], [7.344, 6.881, 7.066], [7.952, 9.319, 4.25], [3.432, 3.817, 8.118], [8.572, 2.451, 5.942], [8.661, 2.122, 0.513], [0.093, 9.251, 5.077], [3.271, 0.764, 2.135], [1.933, 2.824, 5.638], [0.427, 2.834, 1.688], [0.089, 3.524, 3.312], [1.314, 7.888, 2.484], [6.727, 0.251, 5.391], [7.384, 3.819, 3.726], [2.59, 0.144, 0.568], [2.711, 0.417, 7.172], [9.032, 4.475, 2.028], [6.358, 1.462, 1.976], [7.977, 4.645, 0.705], [7.451, 8.41, 0.401]], "H": [[1.027, 7.607, 9.403], [7.477, 3.708, 8.0], [0.416, 5.359, 1.816], [5.207, 5.765, 6.071], [0.34, 4.937, 6.36], [0.253, 6.711, 8.057], [9.258, 2.236, 8.799], [1.45, 7.411, 5.739], [4.66, 5.93, 3.031], [3.902, 5.315, 0.897], [5.352, 5.74, 4.458], [8.274, 5.552, 0.005], [5.528, 5.126, 0.445], [3.912, 4.826, 8.491], [1.097, 4.646, 7.661], [5.935, 7.041, 9.4], [6.97, 5.915, 2.7], [3.534, 3.457, 3.386], [3.278, 5.678, 7.581], [2.788, 6.714, 6.333], [4.57, 0.363, 5.532], [3.505, 4.614, 5.727], [4.989, 3.673, 2.915], [3.146, 1.929, 2.192], [8.64, 7.743, 2.285], [2.858, 4.881, 3.79], [2.43, 5.467, 0.229], [0.394, 5.159, 4.761], [2.993, 8.597, 7.173], [6.614, 6.727, 1.404], [9.29, 6.375, 2.865], [5.22, 8.161, 6.778], [2.094, 6.373, 4.106], [6.831, 5.979, 7.649], [3.791, 7.897, 5.335], [8.459, 7.766, 0.455]], "N": [[2.666, 4.007, 3.285], [4.374, 1.168, 4.932], [9.3, 7.397, 2.996], [2.907, 5.484, 1.133], [3.112, 6.626, 7.282], [9.152, 5.168, 5.555], [6.231, 7.496, 0.854], [5.899, 5.659, 5.325], [1.747, 3.292, 1.069]]}}, "structure_relaxed_by_dft": {"cubic_cell_side_angstrom": 9.411, "positions_angstrom": {"B": [[6.951, 1.614, 0.211], [1.394, 0.042, 1.828], [7.266, 0.23, 7.008], [6.321, 8.222, 6.354], [6.699, 0.276, 8.63], [0.33, 7.756, 5.866], [1.58, 3.331, 4.14], [9.369, 1.061, 1.791], [4.93, 8.071, 1.563], [3.977, 1.273, 7.848], [4.013, 0.335, 3.661], [6.906, 1.742, 6.385], [1.73, 8.015, 0.854], [6.059, 3.432, 2.328], [6.792, 2.246, 3.479], [7.3, 4.832, 2.201], [8.543, 6.536, 5.844], [3.727, 8.137, 4.207], [8.362, 2.461, 4.132], [6.402, 4.311, 0.813], [5.069, 0.472, 8.795], [1.789, 1.183, 5.91], [6.548, 8.259, 4.422], [3.425, 1.85, 6.05], [6.447, 4.298, 5.558], [4.241, 0.028, 0.767], [4.244, 2.617, 8.922], [3.388, 8.04, 0.342], [1.003, 2.221, 8.294], [7.658, 8.356, 7.95], [5.689, 2.754, 0.521], [8.28, 0.771, 5.726], [1.005, 0.768, 7.422], [2.317, 9.104, 3.504], [7.823, 0.523, 1.2], [6.877, 6.884, 5.357], [4.434, 2.838, 7.209], [2.332, 2.912, 9.159], [2.836, 6.924, 1.724], [2.256, 1.136, 8.721], [8.606, 7.742, 4.421], [8.124, 4.053, 5.323], [5.042, 0.376, 2.235], [0.656, 2.303, 6.646], [7.344, 3.374, 6.723], [7.275, 3.225, 9.225], [5.844, 1.812, 4.871], [2.545, 7.188, 3.442], [9.174, 9.098, 6.971], [4.189, 7.044, 2.909], [8.035, 1.005, 2.995], [0.375, 1.743, 3.341], [2.413, 4.242, 1.837], [5.205, 8.411, 3.347], [3.207, 3.729, 6.418], [1.292, 0.635, 4.407], [5.777, 3.012, 6.281], [3.257, 7.67, 8.116], [1.684, 3.671, 7.449], [8.956, 7.322, 7.354], [7.321, 6.846, 7.063], [7.933, 9.333, 4.259], [3.445, 3.88, 8.134], [8.561, 2.459, 5.91], [8.628, 2.23, 0.49], [0.055, 9.187, 5.086], [3.232, 0.78, 2.12], [1.951, 2.911, 5.705], [0.407, 2.908, 1.678], [0.163, 3.389, 3.373], [1.273, 7.934, 2.58], [6.706, 0.302, 5.358], [7.704, 3.888, 3.569], [2.503, 0.143, 0.593], [2.703, 0.478, 7.204], [8.994, 4.453, 2.279], [6.318, 1.507, 1.927], [8.28, 4.278, 0.709], [7.437, 8.386, 0.411]], "H": [[0.973, 7.518, 0.093], [7.582, 3.704, 7.995], [0.379, 5.345, 2.178], [5.099, 5.889, 5.856], [0.313, 4.9, 6.392], [0.197, 6.693, 8.114], [9.217, 2.266, 8.765], [1.42, 7.325, 5.74], [4.665, 5.945, 3.001], [3.951, 5.325, 0.969], [5.487, 5.658, 4.305], [8.854, 5.027, 9.389], [5.752, 5.181, 0.328], [3.923, 4.892, 8.512], [1.104, 4.701, 7.657], [5.826, 7.126, 9.328], [7.092, 5.97, 2.504], [3.509, 3.266, 3.251], [3.421, 5.699, 7.476], [2.839, 6.764, 6.288], [4.566, 0.435, 5.509], [3.551, 4.664, 5.748], [5.066, 3.811, 2.855], [3.09, 1.945, 2.145], [8.608, 7.82, 2.313], [3.099, 4.757, 3.793], [2.515, 5.463, 0.228], [0.395, 5.178, 4.803], [2.86, 8.613, 7.24], [6.501, 6.692, 1.317], [9.238, 6.419, 2.82], [5.209, 8.167, 6.754], [2.095, 6.279, 4.088], [6.785, 5.949, 7.649], [3.821, 7.968, 5.37], [8.374, 7.632, 0.471]], "N": [[2.738, 3.952, 3.272], [4.354, 1.249, 4.92], [9.243, 7.424, 3.021], [2.947, 5.47, 1.155], [3.207, 6.652, 7.222], [9.139, 5.158, 5.583], [6.147, 7.5, 0.81], [5.897, 5.674, 5.246], [1.715, 3.342, 1.061]]}}, "notes_on_the_results": {"known_limit": "A later test found that the cells of amorphous B₆₄H₂₉N₇ at 2.025 g/cm³ (a packing of 91) have partly unmixed. On average, B is 83% of the atoms in a cell's richer half and 45% in the other, where a random mix would give about 71% and 57%. The means over the cells may therefore depend on their size, and needn't be a uniform film's. "}, "run_times": ["melt and quenches on learned NEPs in LAMMPS, and an anneal on PET-MAD-S 1.6, 6 runs (124 to 128 atoms): 8,366 to 9,520 s each on 4 vCPUs (AMD EPYC).", "r²SCAN+rVV10 relaxation in VASP, 5 runs (124 to 128 atoms): 496 to 1,037 s each on 16 vCPUs (AMD EPYC, Intel Xeon).", "r²SCAN response to a field in VASP, 4 runs (124 to 128 atoms): 367 to 1,122 s each on 16 vCPUs (AMD EPYC, Intel Xeon).", "r²SCAN+rVV10 force constants in VASP, 3 runs (124 to 128 atoms): 431 to 805 s each on 16 vCPUs (AMD EPYC, Intel Xeon).", "r²SCAN+rVV10 elastic constants in VASP, 5 runs (124 to 128 atoms): 741 to 1,319 s each on 16 vCPUs (AMD EPYC, Intel Xeon).", "HSE06 levels in VASP, 4 runs (124 to 128 atoms): 51 to 84 s each on 16 vCPUs (AMD EPYC, Intel Xeon).", "r²SCAN optical spectrum in VASP, 4 runs (124 to 128 atoms): 130 to 311 s each on 16 vCPUs (AMD EPYC, Intel Xeon).", "r²SCAN+rVV10 force constants in VASP, with no result: 439 s on 16 vCPUs (AMD EPYC)."]}